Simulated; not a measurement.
{"formula": "Ti3NiZn2", "space_group": "P4mm", "property": "electric field gradients and quadrupole couplings", "method": {"name": "r²SCAN", "program": "our DFT code", "known_error": "In our tests on 74 crystals, none a known magnet or with a U, 83 quadrupole couplings lay typically 10% from the measured ones, but small ones can be far off, and in four salts with nearly degenerate d orbitals Fe's Mössbauer splittings were mostly 1.6 to 3 times too large."}, "notes": ["The gradients are for atoms at rest. Vzz is the tensor's principal value of largest size. A coupling is the size of eQVzz/h, for the isotope's tabulated quadrupole moment Q (Stone, IAEA, INDC(NDS)-0833, 2021). A site's number counts its element's sites in the structure's order.", "The gradient at Ni is less sure than the known error says. In our repeats of gradients over 0.3 × 10²¹ V/m² that passed our other checks, our DFT code's and VASP's sizes differed by over a quarter at 17 of 48 sites of Ni and 12 of 44 of Ir, against 4% of all others.", "The gradients are those of the magnetic state, whose order, uneven filling of the orbitals or slight distortion can give a site a gradient or an asymmetry that the structure's symmetry forbids. Where it makes a site's atoms differ, the largest is given. An NQR line leaves out the hyperfine field of that order, which would split it."], "caution": "Some of these results are doubtful; see the notes after them.", "structure": {"cell": {"a": 3.096, "c": 9.17}, "sites": [["Ti", "1a", 0, 0, 0], ["Ti", "1a", 0, 0, 0.35], ["Ti", "1b", 0.5, 0.5, 0.5387], ["Ni", "1b", 0.5, 0.5, 0.8595], ["Zn", "1a", 0, 0, 0.7117], ["Zn", "1b", 0.5, 0.5, 0.1736]], "relaxed_in": "r²SCAN", "starting_structure": "a calculated one from the Open Quantum Materials Database"}, "values": {"sites": {"Ti1": {"Vzz_1e21_V_per_m2": 0.8, "asymmetry": 0.0, "isotope": "49Ti", "quadrupole_coupling_size_MHz": 4.77, "highest_NQR_line_MHz": 1.02}, "Ti2": {"Vzz_1e21_V_per_m2": 1.08, "asymmetry": 0.0, "isotope": "49Ti", "quadrupole_coupling_size_MHz": 6.46, "highest_NQR_line_MHz": 1.38}, "Ti3": {"Vzz_1e21_V_per_m2": 1.94, "asymmetry": 0.0, "isotope": "49Ti", "quadrupole_coupling_size_MHz": 11.6, "highest_NQR_line_MHz": 2.48}, "Ni": {"Vzz_1e21_V_per_m2": -0.7, "asymmetry": 0.0, "isotope": "61Ni", "quadrupole_coupling_size_MHz": 2.72, "highest_NQR_line_MHz": 1.36}, "Zn1": {"Vzz_1e21_V_per_m2": -2.75, "asymmetry": 0.0, "Vzz_axis": "along c (towards a neighbouring Ti)", "isotope": "67Zn", "quadrupole_coupling_size_MHz": 8.12, "highest_NQR_line_MHz": 2.43}, "Zn2": {"Vzz_1e21_V_per_m2": -0.39, "asymmetry": 0.0, "Vzz_axis": "along c (towards a neighbouring Ni)", "isotope": "67Zn", "quadrupole_coupling_size_MHz": 1.14, "highest_NQR_line_MHz": 0.342}}}, "ground_state": {"method": "r²SCAN", "program": "our DFT code", "energy_above_hull_meV_per_atom": 44, "magnetic_order": "antiferromagnetic", "kind_of_order_is_decided_in_this_method": false}, "notes_on_the_results": {"notes": ["At Ti1, Ti2, Ti3 and Ni, a coarser mesh of k-points may change the gradient by up to a quarter, or by 0.04 × 10²¹ V/m² where it is small.", "The remaining notes are on the crystal's structure and ground state.", "The magnetic order is undecided, since the lowest states are too close to rank with confidence. Only some starts reach its moments, and DFT often gives such a metal moments that the real one lacks, so this one's may not be real."]}, "run_times": {"this_property": ["Our DFT code, r²SCAN single point with electric field gradients, 2 runs (12 atoms, spin-polarised): 85 s (486 k-points) and 2.5 min (1,152 k-points) on 16 vCPUs (AMD EPYC)."]}}